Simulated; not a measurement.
{"formula": "La3Cu", "space_group": "Pnma", "property": "relaxed structure and formation energy", "method": {"name": "r²SCAN", "program": "dft", "known_error": "On alloys and other crystals with few anions or none in our tests, it missed measured formation enthalpies by 0.05 eV per atom and volumes by 1.5% on average. Its competing phases and elements may have used any of our builds. Put on one zero, their energies agreed within 0.13 meV per atom in nine of ten, but about one magnetic run in fifty ended in another state."}, "notes": ["The hull is built from a list of measured and predicted phases of these elements, in the same method. Most of those were relaxed by a learned potential and then loosely by DFT, which in a few left the potential's cell as it was.", "In our tests the cohesive energies of 22 transition metals missed by 0.4 eV per atom on average, and a compound carries its elements' errors in proportion.", "The states at the Fermi level are averaged over about 0.1 eV.", "A label such as La1 counts that element's sites, in the structure's order.", "The formation energy is relative to double hcp La and fcc Cu."], "caution": "Some of these results are doubtful; see the notes after them.", "values": {"formation_energy_eV_per_atom": -0.066, "energy_above_hull_meV_per_atom": 21, "cohesive_energy_eV_per_atom": 3.99, "band_gap_eV": 0.0, "states_at_fermi_level_per_eV_per_atom": 0.89, "unenhanced_sommerfeld_coefficient_mJ_per_K2_per_mol_of_atoms": 2.1, "density_g_per_cm3": 6.24, "volume_Å3_per_atom": 31.93, "magnetic_order": "ferromagnetic", "kind_of_order_is_decided_in_this_method": false, "net_moment_μB_per_formula_unit": 0.55, "dimensions_of_bonding": 3, "is_polar": false, "nearest_neighbours_Å": {"La–Cu": 2.96}, "neighbours": {"La1": "2 Cu at 3.01 and 3.04 Å (137° apart) and 10 La at 3.79 to 3.93 Å", "La2": "3 Cu (1 at 2.96, 1 at 3.00 and 1 at 3.73 Å, the nearest two 94° apart) and 10 La at 3.75 to 3.93 Å", "Cu": "8 La (6 at 2.96 to 3.04 and 2 at 3.73 Å)"}, "energy_above_that_mixture_meV_per_atom": 21}, "structure": {"cell": {"a": 7.218, "b": 10.471, "c": 6.76}, "sites": [["La", "4c", 0.0244, 0.25, 0.1473], ["La", "8d", 0.188, 0.0645, 0.6731], ["Cu", "4c", 0.3933, 0.25, 0.9295]], "relaxed_in": "r²SCAN", "before_relaxation": {"source": "a calculated one from the Alexandria database", "space_group": "Pnma", "cell": {"a": 7.197, "b": 10.449, "c": 6.671}, "sites": [["La", "4c", 0.0252, 0.25, 0.1464], ["La", "8d", 0.1919, 0.0582, 0.6654], ["Cu", "4c", 0.3925, 0.25, 0.9197]]}}, "notes_on_the_results": {"notes": ["DFT reaches this structure both by itself and after a learned potential has taken the relaxation's first steps. No distortion of lower symmetry was looked for, except any that an order of spins or orbitals brings, so the crystal may be unstable against one.", "Another structure of this formula, one from Alexandria in space group Cmcm, lies 3 meV per atom below the crystal, which counts as a tie, and its volume is about 5% smaller.", "The magnetic order is undecided, since the lowest states are too close to rank with confidence. DFT often gives a metal weak moments that the real one lacks, so this one's may not be real."]}, "run_times": {"relaxation_and_ground_state": ["The learned potential PET-MAD, first guess at the structure, which DFT may not use (16 atoms): 12 s on 4 vCPUs (AMD EPYC).", "r²SCAN single point, 3 runs (16 atoms): from 46 s (90 k-points, light settings) to 2.9 min (24 k-points, spin-polarised) on 4 vCPUs (Intel Xeon), summing to 5.6 min.", "r²SCAN single point, 11 runs (16 atoms): from 34 s (200 k-points) to 4.1 min (90 k-points, spin-polarised, light settings) on 16 vCPUs (Intel Xeon), summing to 21 min.", "r²SCAN relaxation, 3 runs (16 atoms): from 29 s (36 k-points, 5 steps) to 5.8 min (90 k-points, spin-polarised, 11 steps) on 16 vCPUs (Intel Xeon), summing to 7.0 min.", "r²SCAN single point with band energies (16 atoms, 200 k-points, bands at 114 k-points, spin-polarised): 2.6 min on 16 vCPUs (Intel Xeon).", "Together these used 8.5 vCPU-hours."]}}